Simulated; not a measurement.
{"formula": "MgBr2", "space_group": "P-3m1", "property": "relaxed structure and ground state", "method": {"name": "BLYP", "program": "dft", "in_general": "The crystal is relaxed with density functional theory in a plane-wave PAW code, using BLYP, a GGA functional, with spin. DFT starts from a learned potential's guess (PET-MAD or PET-OMat) where that lies near the starting structure, and from the starting structure too where the guess goes far. A few collinear magnetic orders are tried wherever a moment survives, and the relaxation keeps the starting symmetry unless such an order lowers it. All this is at 0 K, for perfectly ordered crystals, without zero-point energy, spin–orbit coupling, a Hubbard U or long-range dispersion forces."}, "caution": "Some of these results are doubtful; see the notes after them.", "structure": {"cell": {"a": 3.96, "c": 11.044}, "sites": [["Mg", "1a", 0, 0, 0], ["Br", "2d", "1/3", "2/3", 0.1361]], "relaxed_in": "BLYP", "starting_structure": "a calculated one from the Materials Project", "before_relaxation": {"space_group": "P-3m1", "cell": {"a": 3.857, "c": 6.402}, "sites": [["Mg", "1a", 0, 0, 0], ["Br", "2d", "1/3", "2/3", 0.2335]]}}, "values": {"volume_Å3_per_atom": 50.0, "density_g_per_cm3": 2.04, "formation_energy_eV_per_atom": -1.599, "band_gap_eV": 4.6, "least_direct_gap_eV": 4.6, "magnetic_order": "none"}, "notes_on_the_results": {"notes": ["Relaxed MgBr₂: space group P-3m1, 3 atoms in the primitive cell, 50.00 Å³ per atom, 2.04 g/cm³", "Neighbours: Mg has 6 Br at 2.74 Å [MgBr₆ octahedron]. Br has 3 Mg at 2.74 Å. The shortest Mg–Mg distance is 3.96 Å.", "The strongest bonds, judged by their lengths, form layers.", "DFT ends in this structure from a learned potential's guess, which lay near the starting structure.", "Formation energy: −1.599 eV per atom, from hcp Mg (space group P6_3/mmc) and solid Br₂ (space group Cmce).", "Magnetism: no moments survive from a start with parallel spins.", "Band gap (BLYP): 4.60 eV, direct, at Γ."], "on_the_method": {"caveats": ["Its layers, chains or molecules are all but unbound in this functional, so its volume probably depends on where the relaxation stopped."]}}, "run_times": {"this_calculation": ["BLYP single point (3 atoms, 144 k-points, spin-polarised): 3 s on 4 vCPUs (AMD EPYC).", "BLYP relaxation, 3 runs (3 atoms): from 3 s (72 k-points, cell with vacuum, 2 steps) to 14 s (144 k-points, 30 steps) on 4 vCPUs (AMD EPYC), summing to 21 s.", "BLYP single point with band energies, 2 runs (3 atoms, 72 k-points, cell with vacuum): 2 s (bands at 9 k-points) and 3 s (bands at 54 k-points) on 4 vCPUs (AMD EPYC).", "Together these used 1.9 vCPU-minutes."]}}